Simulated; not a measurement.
{"formula": "Sc4Nb2C3Bi3", "space_group": "C2/c", "property": "electric field gradients and quadrupole couplings", "method": {"name": "r²SCAN", "program": "dft", "known_error": "In our tests on 74 crystals, 83 quadrupole couplings of various elements lay typically 10% from the measured ones, and within 25% four times in five, though small ones can be far off."}, "notes": ["The gradients are for atoms at rest. Vzz is the tensor's principal value of largest size. A coupling is the size of eQVzz/h, for the isotope's tabulated quadrupole moment Q (Stone, IAEA, INDC(NDS)-0833, 2021, and for Bi arXiv:2503.19488). A site's number counts its element's sites in the structure's order. The gradients are calculated with harder PAW data than usual, which can change the gradients at elements other than Bi by about a tenth.", "Spin–orbit coupling is left out, which can move the gradients at and beside Bi. In our tests it moved some heavy elements' by next to nothing, and Bi's in Bi₂Se₃ by over half."], "caution": "Some of these results are doubtful; see the notes after them.", "structure": {"cell": {"a": 10.181, "b": 5.904, "c": 14.706, "beta": 103.09}, "sites": [["Sc", "8f", 0.1104, 0.0735, 0.0826], ["Sc", "8f", 0.2177, 0.0891, 0.4172], ["Nb", "8f", 0.0638, 0.4127, 0.926], ["C", "4c", 0.25, 0.25, 0], ["C", "8f", 0.0791, 0.262, 0.5], ["Bi", "4e", 0, 0.9051, 0.25], ["Bi", "8f", 0.1628, 0.4224, 0.2491]], "relaxed_in": "r²SCAN", "starting_structure": "a calculated one from the Open Quantum Materials Database"}, "values": {"sites": {"Sc1": {"Vzz_1e21_V_per_m2": 1.81, "asymmetry": 0.17, "isotope": "45Sc", "quadrupole_coupling_size_MHz": 9.65, "highest_NQR_line_MHz": 2.06}, "Sc2": {"Vzz_1e21_V_per_m2": 1.66, "asymmetry": 0.09, "isotope": "45Sc", "quadrupole_coupling_size_MHz": 8.82, "highest_NQR_line_MHz": 1.89}, "Nb": {"Vzz_1e21_V_per_m2": 7.68, "asymmetry": 0.33, "isotope": "93Nb", "quadrupole_coupling_size_MHz": 59.4, "highest_NQR_line_MHz": 9.81}, "C1": {"Vzz_1e21_V_per_m2": -0.97, "asymmetry": 0.61}, "C2": {"Vzz_1e21_V_per_m2": 0.53, "asymmetry": 0.88}, "Bi1": {"Vzz_1e21_V_per_m2": -64.3, "asymmetry": 0.02, "Vzz_axis": "at 38° to its shortest bond (to Sc)", "isotope": "209Bi", "quadrupole_coupling_size_MHz": 657, "highest_NQR_line_MHz": 109}, "Bi2": {"Vzz_1e21_V_per_m2": -67.7, "asymmetry": 0.13, "Vzz_axis": "at 39° to its shortest bond (to Sc)", "isotope": "209Bi", "quadrupole_coupling_size_MHz": 691, "highest_NQR_line_MHz": 115}}}, "ground_state": {"method": "r²SCAN", "program": "dft", "energy_above_hull_meV_per_atom": 152, "magnetic_order": "none"}, "notes_on_the_results": {"notes": ["By Löwdin's projections, Bi1's p orbital along the axis of Vzz holds 1.39 electrons, and the two across it 1.08 each on average; Bi2's p orbital along the axis of Vzz holds 1.40 electrons, and the two across it 1.07 each on average. These counts move charge from anions to cations, so they compare only between sites with like neighbours, and to about 0.03 electron. In our tests such counts followed large changes of a gradient, but not always those of about 10%.", "At Sc1, Sc2, Nb, C1 and C2, a coarser mesh of k-points may change the gradient by up to a quarter, or by 0.04 × 10²¹ V/m² where it is small.", "Where the asymmetry is near 1, Vzz's sign and axis say little."]}, "run_times": {"this_property": ["r²SCAN single point with electric field gradients, 2 runs (24 atoms, 800 eV cutoff): 77 s (484 k-points) and 2.4 min (243 k-points) on 16 vCPUs.", "r²SCAN single point (24 atoms, 243 k-points): 17 s on 16 vCPUs (AMD EPYC).", "Together these used 63 vCPU-minutes."]}}